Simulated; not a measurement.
{"formula": "BaSn4Bi", "space_group": "Immm", "property": "optical response and colour of a metal", "method": {"name": "r²SCAN", "program": "dft", "known_error": "In our tests on 21 metals, its reflectance near 633 nm missed the measured one by 4 percentage points in the median, but by 19 to 28 in copper, TiN and AuAl₂, and in an earlier test by 38 in VN."}, "notes": ["The spectrum is that of independent particles, without local fields or spin–orbit coupling. The free electrons' damping isn't calculated, but taken as 0.1 eV. The transitions between bands are smeared by 0.1 eV, and their lifetimes, which would smooth peaks and dips, are left out.", "A reflectance is a flat surface's at normal incidence, and the colour is that of its mirror reflection in daylight. They and ε are means over polarisations. The film is free-standing and has that mean ε, and the sunlight is AM1.5G. The sphere is far smaller than the wavelength, and a value for a range is a mean over photon energy.", "The lowest plasmon is taken as the first energy at which ε₁ rises through zero with an ε₂ under 2, or under 5 if that zero is sharp. The strongest peak of energy loss can lie far higher. Over 8 eV ε₁ often grazes zero, so the plasmon can be many eV wide, and another zero could have counted. Its energy hasn't been tested against measurement.", "The remaining notes are on the crystal's structure and ground state.", "r²SCAN puts grey tin, the reference for Sn, about 0.1 eV per atom too far below white tin, the metal (against the real difference in Mehl et al., arXiv:2010.07168). So a metal's formation energy can be about 0.1 eV too high for each Sn atom, as our fit to measured intermetallics also finds, with a wide scatter. That changes its energy above the hull only where elemental Sn is a competing phase."], "structure": {"cell": {"a": 4.67, "b": 7.375, "c": 11.124}, "sites": [["Ba", "2a", 0, 0, 0], ["Sn", "8l", 0, 0.1984, 0.3294], ["Bi", "2d", 0.5, 0, 0.5]], "relaxed_in": "r²SCAN", "starting_structure": "a calculated one from the Alexandria database"}, "values": {"unscreened_plasma_energy_of_free_electrons_eV": 6.07, "least_unscreened_plasma_energy_over_polarisations_eV": 3.74, "polarisation_of_plasmon_and_onset": "along a", "lowest_plasmon_eV": 11.46, "interband_onset_eV": null, "reflectance_percent": {"450 nm": 71, "550 nm": 69, "633 nm": 69, "650 nm": 69}, "permittivity_at_633_nm": {"ε1": -14, "ε2": 19}, "interband_ε2": {"0.5 eV": 73, "0.75 eV": 56, "1 eV": 42, "1.25 eV": 32, "1.5 eV": 24, "2 eV": 18, "3 eV": 7.7, "5 eV": 5.6}, "plasmonic_quality_−ε1/ε2_at_633_nm": 0.73, "colour_CIELAB": {"L*": 87, "a*": 0, "b*": -1, "C*": 1}, "sunlight_absorbed_by_an_opaque_piece_percent": 28, "daylight_through_a_10_nm_film_percent": 23, "width_of_hyperbolic_range_eV": 0.0, "absorption_of_a_small_sphere_in_water_um2_per_um3": {"400 to 700 nm": 13, "700 to 1350 nm": 3.4}, "mean_interband_ε2_from_800_to_2500_nm": 44}, "ground_state": {"method": "r²SCAN", "program": "dft", "energy_above_hull_meV_per_atom": 75, "magnetic_order": "none"}, "notes_on_the_results": {"notes": ["The free electrons' plasma energy is 6.07 eV (7.6 along a, 3.7 along b and 6.2 along c). The plasmon is given for light polarised along a, where the crystal conducts best. With the transitions between bands, the lowest plasmon lies at 11.46 eV, where that polarisation's ε₁ rises through zero and ε₂, with the free electrons' part, is 0.36.", "For light polarised along a, the ε₂ of the transitions between bands is already over 1 at 0.3 eV, the lowest energy that is looked at, so no onset is given. A clear window, in which it stays under 1 just above the plasmon, is looked for only where the plasmon lies under 5 eV.", "At 633 nm, by axis, ε is −24 + 18i along a, 1.1 + 19i along b and −19 + 19i along c. Depending on the polarisation, it reflects 79% along a, 52% along b and 75% along c, a contrast of 27 points.", "The absorption of a small sphere of it in water has no strong, clear peak between 0.5 and 5 eV, but rises to 97 μm² per μm³ by 5 eV. The sphere's plasmon needs ε₁ near −3.5 and a small ε₂.", "From 1.82 eV to 2.41 eV, ε₁ is negative for one polarisation and positive for another, and that is the widest of several such stretches. But to count as hyperbolic it has to be larger in size than ε₂ in both, and no such range is 0.05 eV wide. Within that stretch it comes nearest at 2.16 eV, where ε is −22 + 14i along a, 1.5 + 19i along b and −17 + 16i along c."]}, "run_times": {"this_property": ["r²SCAN single point with independent-particle optics (6 atoms, 288 k-points, 72-point k-mesh for the optics, 99 bands, k·p interpolation between the k-points): 65 s on 4 vCPUs (AMD EPYC)."]}}